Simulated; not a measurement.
{"formula": "Ni8CuB2", "space_group": "C2/m", "property": "magnetocrystalline anisotropy and orbital moments", "method": {"name": "r²SCAN with spin–orbit coupling, in the projected form, by second variation, summed by tetrahedra, without the spins' canting", "program": "dft", "known_error": "On 20 ferromagnetic metals in our tests, given their measured structures and orders, it had the measured easy direction for 16 and the anisotropy constant within a factor of two for 10, but another order can reverse its sign. r²SCAN has no unique form for spins that can tilt. On 60 random magnets with small cells, in the DFT code but with smearing, older PAW data and coarser k-meshes, the spin–orbit part in its multicollinear form, which we trust less, differed from the projected form's by a median of 21%, and had the other sign for 6."}, "notes": ["The anisotropy is for 0 K, and includes the dipolar energy. We haven't tested the orbital moments against measurements.", "An element's sites are numbered as they come in the structure."], "caution": "The crystal's structure or ground state is in some doubt; see the notes after the results.", "values": {"anisotropy_constant_MJ_per_m3": 0.12, "anisotropy_energy_meV_per_magnetic_atom": 0.01, "easy_axis": "[0.95 0 1]", "hard_axis": "b", "direction_is_clear_of_the_k_point_error": true, "spin_magnetisation_T": 0.1, "orbital_moments_μB": {"spins along [0.95 0 1]": {"Ni1": 0.006, "Ni2": 0.009, "Ni3": 0.014}, "spins along [−0.30 0 1]": {"Ni1": 0.014, "Ni2": 0.009, "Ni3": 0.009}}}, "structure": {"cell": {"a": 6.249, "b": 9.206, "c": 3.893, "beta": 104.94}, "sites": [["Ni", "4g", 0, 0.2534, 0], ["Ni", "4i", 0.3933, 0, 0.2022], ["Ni", "8j", 0.2007, 0.1296, 0.5885], ["Cu", "2a", 0, 0, 0], ["B", "4h", 0, 0.3155, 0.5]], "relaxed_in": "r²SCAN", "starting_structure": "a calculated one from the Alexandria database"}, "ground_state": {"method": "r²SCAN", "program": "dft", "energy_above_hull_meV_per_atom": 107, "magnetic_order": "ferromagnetic", "kind_of_order_is_decided_in_this_method": false}, "notes_on_the_results": {"notes": ["Spin–orbit coupling is added to the collinear state by second variation. In r²SCAN the spin moments within atomic spheres are Ni1 0.12, Ni2 0.11, Ni3 0.15 μB.", "The easiest direction is [0.95 0 1]. Spins along [−0.30 0 1] cost 0.0105 meV per magnetic atom more, and along b, the hardest, 0.0122. The barrier between the first two is K = 0.124 MJ/m³, to within about 0.029 from the k-points and how they are summed.", "In meV per magnetic atom, the energy along [−0.30 0 1] less that along [0.95 0 1] is made of +0.0056 from spin–orbit coupling in second variation with smearing, +0.0049 from removing the smearing and +0.0000 from the dipolar fields between the atoms (without a sample's shape). Half the change in each element's spin–orbit energy is Ni +0.0049, Cu +0.0004, B +0.0000. That splits what two elements cause together equally between them, and would add up to the first part if second order were exact. The shares leave out what removing the smearing adds, so they are at best a rough guide to which element causes the anisotropy.", "Orbital moments are means over a site's atoms, projected on orthogonalised (Löwdin) atomic orbitals, in second variation, and positive where parallel to the atom's spin.", "The anisotropy field 2|K|/M would be 3.11 T and the hardness 3.93, but no field, magnetic hardness or energy product is given as a value where μ₀M is under 0.2 T.", "The dipolar part is summed over the spin density of the run without spin–orbit coupling. It leaves out each atom's field on itself, taking an atom to be all the points that lie nearest to it.", "In its projected form, r²SCAN sees the spin density only along the direction that is being tested, so a tilt of the spins away from that direction has no exchange field. Symmetry lets the spins cant when they lie along some of these directions. The projected form leaves out the energy of that canting, which can exceed the whole anisotropy, and reverse its sign.", "The finest k-mesh has 3,528 points. The directions' energies are summed on it by tetrahedra, which have no smearing but converge more slowly with the k-mesh. The density, the spin and orbital moments and the elements' shares have a Gaussian smearing of 0.1 eV. The PAW data and the cutoff, of 528 eV, are the defaults of the DFT code.", "The remaining notes are on the crystal's structure and ground state.", "The magnetic order is undecided, since the lowest states are too close to rank with confidence. DFT often gives a metal weak moments that the real one lacks, so this one's may not be real."]}, "run_times": {"this_property": ["r²SCAN single point (11 atoms, 441 k-points, spin-polarised): 39 s on 8 vCPUs (Intel Xeon).", "NumPy and SciPy, dipolar sum over the spin density: 5 s on 8 vCPUs (Intel Xeon).", "r²SCAN single point with force-theorem magnetic anisotropy, continued from the converged state (11 atoms, 441 k-points, 3,528-point k-mesh for the non-self-consistent bands, spin-polarised): 6.9 min on 8 vCPUs (Intel Xeon).", "Together these used 61 vCPU-minutes."]}}